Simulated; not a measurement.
{"formula": "K2Ag2NpTe4", "space_group": "C2/m", "property": "magnetic ordering temperature, exchange couplings and magnons", "method": {"name": "r²SCAN linear response, with a classical Monte Carlo", "program": "The DFT code and UppASD 6.0.2", "known_error": "Our tests had too few crystals with such spins to give its error."}, "notes": ["These values belong to the calculated collinear order, which may well not be the real one, and another order would have others.", "The spins are turned slightly, with all the electrons free to relax, and the energy is mapped on E = −Σ J e·e over pairs of unit vectors, so a positive J favours parallel spins.", "The response is on a k-mesh of 64 points, with 192 empty bands and a smearing of 0.05 eV.", "The Curie–Weiss temperature is much rougher than an ordering temperature, and can have the wrong sign where couplings compete.", "With the same couplings, quantum spins S would have mean-field and Curie–Weiss temperatures (S + 1)/S times as large as these classical ones.", "The remaining notes are on the crystal's structure and ground state.", "A partly filled 5f shell has several states in r²SCAN, and a calculation can end in one that is up to 0.1 eV per atom above the lowest, with another gap and another ranking of the magnetic orders.", "The ground state's moments on neptunium are the spins alone, without the orbital moments that spin–orbit coupling brings. The real moments on neptunium, and their order, may be quite different, or they may vanish.", "r²SCAN+rVV10 can choose the wrong magnetic order, or give one to a crystal that really has none."], "caution": "Some of these results are doubtful; see the notes after them.", "values": {"neel_temperature_K": null}, "structure": {"cell": {"a": 16.156, "b": 4.454, "c": 8.398, "beta": 110.59}, "sites": [["K", "4i", 0.1332, 0, 0.5735], ["Ag", "4i", 0.3149, 0, 0.0118], ["Np", "2a", 0, 0, 0], ["Te", "4i", 0.1982, 0, 0.2056], ["Te", "4i", 0.488, 0, 0.2465]], "relaxed_in": "r²SCAN+rVV10", "starting_structure": "a calculated one from the Alexandria database"}, "ground_state": {"method": "r²SCAN+rVV10", "program": "dft", "energy_above_hull_meV_per_atom": 0, "magnetic_order": "antiferromagnetic"}, "notes_on_the_results": {"notes": ["Because of the f moments of Np, none of the figures below is given as a value.", "In this calculation it is an insulator, with a gap of 0.35 eV. That is judged on a k-mesh, between whose points so narrow a gap may close. Its spins are Np 3.09 μB, with what they induce around them. Spin–orbit coupling is left out, and the functional describes the f moments of Np badly, so what follows may be far from the truth.", "The chief couplings in meV, each with the first atom's number of such neighbours and how their spins lie: Np–Np −4.57 (2 at 4.45 Å, opposed), −1.30 (4 at 8.38 Å, half opposed), −0.76 (2 at 8.40 Å, opposed), −1.63 (2 at 8.91 Å, parallel).", "All of one atom's couplings add up to: Np +7.80 meV. In such a sum each counts as positive where it favours this order. The model fades them out between 7 and 14 Å, and each sum is of the faded ones, though the chief couplings are given whole. In the model, parallel spins lie 13 meV per spin above this order, with the structure held.", "Cooled in UppASD, the model ends in a spiral or canted state, 0.91 meV per spin below this order. That gain is 18.9% of the cooled state's energy. In that state the Np–Np pairs at 4.45 Å that are opposed in this order have a mean cosine of −0.62, and the Np–Np pairs at 8.38 Å that are parallel in this order have a mean cosine of −0.50.", "In a classical Monte Carlo (UppASD) the cooled state orders at 17 K, against 37 K in mean field. That state isn't the collinear order that was calculated. Couplings from small turns may not hold so far from the calculated order, so they suggest only that turning some spins would lower it. The Curie–Weiss temperature is −70 K for these classical spins.", "In our tests this response put near neighbours' couplings up to about 4 meV too far in favour of the order that it started from. With couplings as weak as these, that can decide whether the order is stable, and raise its temperature and its magnons' energies and speeds.", "The remaining notes are on the crystal's structure and ground state.", "The ground state's band edges weren't searched for again with spin–orbit coupling, so its gap with that may be too wide.", "In r²SCAN+rVV10, a gap as narrow as this crystal's is often half the real one, or less."]}, "run_times": {"this_property": ["r²SCAN single point (18 atoms, 36 k-points, spin-polarised, light settings): 70 s on 16 vCPUs (Intel Xeon).", "r²SCAN single point with exchange couplings (18 atoms, 4×4×4 k-mesh, spin-polarised): 18 min on 32 vCPUs (Intel Xeon).", "UppASD, classical Heisenberg Monte Carlo temperature scan with the model's ground state (2 spins and 40 couplings per cell, supercells of some thousands of spins): 24 s on 16 vCPUs (AMD EPYC).", "Together these used 10 vCPU-hours."]}}